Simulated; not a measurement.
{"formula": "LaSb2O6", "space_group": "P-31m", "property": "orbital make-up of the electronic states", "method": {"name": "r²SCAN, with Löwdin's projections of the states", "program": "our DFT code", "known_error": "In our tests on 61 crystals, our DFT code and VASP agreed within 0.05 eV on a centre and 1 point on a share nine times in ten, but another choice of orbitals often changes a share by 10 to 60% of itself, and typically moves a centre by 0.1 eV, or by 0.3 for an early metal's d and 0.7 for a metal's p."}, "notes": ["Our DFT code projects the states on free atoms' orbitals, made orthogonal by Löwdin's method, and our own script averages over energy, so counts and shares are approximate.", "A shell's centre is the mean energy of the middle 80% of its filled states, over all its element's atoms, and its marks are the means around their 10% and 90% points. Its count includes its share of the bonds, so a formally empty shell has one too.", "What a shell has below the lowest energy that is counted, as in the 2s bands of N, O and F, is left out, so its count can be short.", "Energies are from the Fermi level, and states are counted down to −12 eV, or −17 for Sb 5s. A shell may have gaps between its marks, so its centre is a mean and needn't be a level. Weight in a distant band can pull a mark far out, and the centre too.", "Densities of states are of both spins, and are converged to about 5%, except beside narrow peaks and in dips. Those at the Fermi level are averaged over about 0.1 eV, so beside a steep edge they take in its tail.", "The rest of the states lies in shells that aren't named, such as most elements' outer s, or in no orbital, as between the atoms. Most metals' empty p shells aren't projected on, so their neighbours' counts and shares take in part of that weight.", "The d shell of La is wide enough to take in part of the neighbours' states, so its weight in the filled states and at the Fermi level can be too high.", "The f shell of La is empty in the free atom, so its count is mixed in from other states, and its weight in the filled states and at the Fermi level depends much on the projection.", "These states are calculated without spin–orbit coupling, which would split Sb 5p."], "caution": "The crystal's structure or ground state is in some doubt; see the notes after the results.", "values": {"filled_shells": {"La 5d": {"electrons_per_atom": 1.0, "centre_eV": -6.29, "lower_mark_eV": -8.7, "upper_mark_eV": -4.0}, "La 4f": {"electrons_per_atom": 0.2, "centre_eV": -4.79, "lower_mark_eV": -7.9, "upper_mark_eV": -0.3}, "Sb 5s": {"electrons_per_atom": 1.0, "centre_eV": -10.01, "lower_mark_eV": -12.3, "upper_mark_eV": -0.3}, "Sb 5p": {"electrons_per_atom": 1.1, "centre_eV": -7.89, "lower_mark_eV": -8.7, "upper_mark_eV": -6.5}, "O 2p": {"electrons_per_atom": 4.9, "centre_eV": -5.89, "lower_mark_eV": -8.7, "upper_mark_eV": -4.5}}, "states_at_the_fermi_level_per_eV_per_atom": 0.25, "mean_states_per_eV_per_atom_in_ranges_from_the_fermi_level": {"−1.5 to 0 eV": 0.074, "−0.3 to 0 eV": 0.21, "0 to 0.3 eV": 0.31, "0 to 1.5 eV": 0.22}, "shares_at_the_fermi_level_percent": {"Sb 5s": 38, "O 2p": 37, "La 5d": 9, "La 4f": 4, "Sb 5p": 1, "the rest": 11}, "states_at_the_fermi_level_per_eV_per_atom_of_its_element": {"La 5d": 0.2, "La 4f": 0.092, "Sb 5s": 0.42, "Sb 5p": 0.008, "O 2p": 0.14}}, "structure": {"cell": {"a": 5.469, "c": 5.147}, "sites": [["La", "1a", 0, 0, 0], ["Sb", "2d", "1/3", "2/3", 0.5], ["O", "6k", 0.3684, 0, 0.285]], "relaxed_in": "r²SCAN", "starting_structure": "a calculated one from the Open Quantum Materials Database"}, "ground_state": {"method": "r²SCAN", "program": "our DFT code", "energy_above_hull_meV_per_atom": 153, "magnetic_order": "none"}, "notes_on_the_results": {"notes": ["Within 1.5 eV of the Fermi level the density of states, per eV and atom and averaged over about 0.1 eV, is highest (0.98) at the upper end of that range. Unaveraged, it is under 0.002, as in a gap or a very light band, from about −4.18 to −1.23 eV.", "The remaining notes are on the crystal's structure and ground state.", "By the formula's charges, its Sb has a partly filled s shell, so in the real crystal those ions may split into two valences and open a gap. In our tests BaBiO₃, SrBiO₃ and BiO₂ were metals with one Bi site, but had gaps in lower forms with two."]}, "run_times": {"this_property": ["Our DFT code, r²SCAN single point with density of states (9 atoms, 448 k-points, 2,548-point k-mesh for the density of states): 19 s on 16 vCPUs (Intel Xeon)."]}}